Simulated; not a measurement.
{"formula": "CdZn7Se8", "space_group": "F-43m", "property": "point defect", "of": {"defect": "Pr on Cd's site"}, "method": {"name": "HSE06 supercell at one k-point, with the atoms held where r²SCAN left them after a search in PBEsol, and corrected for its size, with the 4f electrons of Pr held in the core, as many as Pr³⁺ has", "program": "VASP 6.6.1, with our DFT code for the band gap and the permittivities, and pydefect 0.10.1 for the correction", "known_error": "This sort of defect wasn't checked systematically, but donors' levels deeper than 0.1 eV were 0.3 eV from measured ones on average, and anion vacancies' 0.5 eV; any level at which the 4f shell of Pr gains or loses an electron is missing, and so is any charge that needs one."}, "notes": ["Charges from +1 to −1 were calculated, in a supercell of 64 atoms whose images lie 11.5 Å apart. There, at one mean-value k-point, away from Γ, VASP relaxed eight defect structures with PBEsol, and then, with r²SCAN, the best at each charge that the defect held. A relaxation stops, often at its first step in the second functional, once it is predicted to gain under 4 meV more in the first or 8 meV in the second, and that gain is counted. One that runs out of steps may have up to 50 meV left. The size correction (after Kumagai and Oba) uses a static permittivity of 9.6.", "The 4f electrons of Pr are held in the core, so any band edge, level or trapping that they would bring is left out.", "A DX centre isn't ruled out, since the search has missed that deep state of charge −1 in other such donors. Only the nearest neighbours are listed, so longer bonds may be left out.", "A shallow level's depth isn't the hybrid's own, since the model takes its mass and permittivity from the study in r²SCAN.", "The remaining notes are on the crystal's structure and ground state.", "The gap in r²SCAN is typically 20 to 30% too narrow, by our tests."], "caution": "Some of these results are doubtful; see the notes after them.", "structure": {"cell": {"a": 11.452}, "sites": [["Cd", "4a", 0, 0, 0], ["Zn", "4b", 0.5, 0.5, 0.5], ["Zn", "24g", 0.0007, 0.25, 0.25], ["Se", "16e", 0.3749, 0.3749, 0.3749], ["Se", "16e", 0.8692, 0.8692, 0.8692]], "relaxed_in": "r²SCAN", "starting_structure": "an ordered model of a disordered alloy, made by putting other elements into a structure from the Materials Project or the Crystallography Open Database and relaxing it with the learned potential PET-OMat"}, "values": {"host_band_gap_eV": 2.21, "stable_charges": [1, 0], "further_charges_may_be_stable": true, "transition_levels": [{"charges": "+1/0", "above_valence_band_eV": 2.19, "below_conduction_band_eV": 0.02, "kind": "shallow donor"}]}, "ground_state": {"method": "r²SCAN", "program": "our DFT code", "energy_above_hull_meV_per_atom": 12, "magnetic_order": "none"}, "notes_on_the_results": {"notes": ["VASP then ran HSE06 on two of the defect's structures and on the perfect cell, with the atoms held. Those are the states that were stable in r²SCAN or might become so, and the hybrid hasn't tested any other charge. The valence-band top is the perfect cell's highest level, moved by r²SCAN's step from its k-point to the true top, and the gap of 2.2 eV is HSE06's by our DFT code.", "As the Fermi level rises through the gap, the defect's charge goes from +1 to 0. (+1/0) is shallow: no deeper state of its electron was found, and a hydrogen-like model with a calculated band mass of 0.13 free-electron masses binds it by roughly 0.02 eV. No negative state was found to be stable in the gap.", "Counting from the valence-band top, the study from r²SCAN's energies, in the same gap, has (+1/0) shallow, about 0.02 eV from the conduction-band bottom by a hydrogen-like model.", "At a charge of +1, it has 4 Se at 2.78 Å, where Cd had 4 Se at 2.60 Å.", "In HSE06 some of the charge is in a band at a charge of 0, so that state is left out.", "These further numbers aren't settled. A state at a charge of 0 isn't counted, since some of the charge is in a band. If it is counted, then by HSE06's own states, at +1 and 0, (+1/0) lies 0.62 eV inside the conduction band. The energy of so spread an electron depends on the cell. At its one k-point, the perfect crystal's lowest empty level lies 0.90 eV above the conduction-band bottom, and the electron gains up to 0.09 eV by exchange with itself."]}, "run_times": {"this_property": ["Our DFT code, r²SCAN single point (16 atoms, 3×3×3 k-mesh): 6 s on 4 vCPUs (AMD EPYC).", "Our DFT code, HSE06 single point (16 atoms, 3×3×3 k-mesh): 28 s on 16 vCPUs (AMD EPYC).", "Our DFT code, r²SCAN single point with band energies (16 atoms, 4×4×4 k-mesh, bands at 4 k-points): 8 s on 4 vCPUs (AMD EPYC).", "Our DFT code, r²SCAN DFPT Γ-point phonons, permittivity and Born charges with their ground state (16 atoms, 4×4×4 k-mesh, 4×4×4 k-mesh for the density and further k-points of its own for the field's response): 78 s on 16 vCPUs (AMD EPYC).", "pydefect, finite-size charge corrections, 8 runs: 2 to 3 s each on 4 vCPUs (AMD EPYC), summing to 22 s.", "Its runs, timed or not, include those on the perfect crystal, and the semilocal search for the defect's structures."]}}